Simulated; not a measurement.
{"formula": "Ca2Ag5Ga3", "space_group": "Cmc2_1", "property": "plasma frequency and Fermi velocity", "method": {"name": "r²SCAN", "program": "The DFT code and BoltzTraP2 26.3.1", "known_error": "In our tests on 28 metals, its plasma frequencies missed the measured ones by 13% in the median and were mostly too high, most of all in the magnets Fe and FeSn, at 1.7 and 2.6 times the measured."}, "notes": ["BoltzTraP2 interpolated the bands from 651 irreducible k-points. The sums over the Fermi surface are at 300 K, without spin–orbit coupling. The plasma frequency is Drude's, unscreened. All electrons are taken to have one mean free path λ, which isn't calculated. Correlations that make electrons heavier are left out."], "values": {"plasma_frequency_eV": 3.61, "rms_fermi_velocity_1e5_m_per_s": 5.27, "resistivity_times_mean_free_path_1e-16_ohm_m2": 21.2, "lowest_plasma_frequency_eV": 2.52, "highest_plasma_frequency_eV": 4.48, "resistivity_times_mean_free_path_along_best_axis_1e-16_ohm_m2": 14.4, "resistivity_times_mean_free_path_along_worst_axis_1e-16_ohm_m2": 40.0}, "structure": {"cell": {"a": 4.578, "b": 24.418, "c": 7.129}, "sites": [["Ca", "4a", 0, 0.019, 0], ["Ca", "4a", 0, 0.3251, 0.0545], ["Ag", "4a", 0, 0.1016, 0.6836], ["Ag", "4a", 0, 0.1992, 0.9089], ["Ag", "4a", 0, 0.2213, 0.3085], ["Ag", "4a", 0, 0.3767, 0.487], ["Ag", "4a", 0, 0.4435, 0.8153], ["Ga", "4a", 0, 0.1144, 0.2876], ["Ga", "4a", 0, 0.2731, 0.6218], ["Ga", "4a", 0, 0.4508, 0.2019]], "relaxed_in": "r²SCAN", "starting_structure": "a calculated one from the Alexandria database"}, "ground_state": {"method": "r²SCAN", "program": "dft", "energy_above_hull_meV_per_atom": 76, "magnetic_order": "none"}, "notes_on_the_results": {"notes": ["The plasma frequency is 4.48 eV along a, 3.57 along c and 2.52 along b, with a root mean square of 3.61. On their own k-mesh, these sums have 0.36 states per eV and atom at the Fermi level.", "The resistivity times λ is 14.4 × 10⁻¹⁶ Ω m² along a, 21.2 along c and 40.0 along b, with a harmonic mean of 21.2."]}, "run_times": {"this_property": ["r²SCAN single point with band energies, 8 runs (20 atoms, 120 k-points): from 19 s (bands at 51 k-points) to 3.4 min (bands at 320 k-points) on 16 vCPUs, summing to 16 min.", "BoltzTraP2, band interpolation and Boltzmann transport, 4 runs (20 atoms, 11 bands): from 4 s (51 irreducible k-points) to 7 s (651 irreducible k-points) on 4 vCPUs (AMD EPYC), summing to 21 s.", "Together these used 4.3 vCPU-hours."]}}